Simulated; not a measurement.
{"series": "RhCl(CO)* → RhCl* + CO* on Rh(111)", "what_changes": "the layer that covers the face", "about": "These values are gathered from the members' own records, and the series may have further members that aren't given here. A pair of members is compared in the methods that have both. The methods disagree on it if two put it in opposite orders, each by more than any stated margin, and it's otherwise too close to tell if one is within that margin. Signs are counted likewise. A percentage is null where the mean size is within the margin. Agreement between methods doesn't show that they're right.", "quantities": [{"quantity": "the top above the reactants, in eV", "methods_and_checks": ["Plane-wave PAW DFT. rev-vdW-DF2 made the structures and vibrations, from starts that learned potentials proposed, and r²SCAN+rVV10, optB88-vdW and RPBE are single points on those structures. optB88-vdW is close kin to rev-vdW-DF2, so their agreement shows little. RPBE has no dispersion, so it binds large fragments too weakly, to the slab and to each other. A star marks what is adsorbed. Energies are electronic, with no zero-point energy unless they say so. PET-MAD ran with D3 dispersion. A covered cell keeps its whole layer, and no barrier to getting through that is counted. Against 15 barriers of small molecules on Ru, Rh, Ir and NiAl, derived from measurements (three are those of functionals that match molecular beams, one of them RPBE), the mean absolute error was 0.41 eV (46% of the mean size) in rev-vdW-DF2, 0.50 (55%) in r²SCAN+rVV10, 0.35 (39%) in optB88-vdW and 0.16 (18%) in RPBE. On average rev-vdW-DF2 put the 7 from the gas 0.56 eV (77%) too low, the 5 splittings on the surface 0.29 eV (31%) too low and the 3 recombinations 0.28 eV (22%) too high. In rev-vdW-DF2, 29 differences between them of over 0.2 eV (0.87 on average) were 58% off, and 86% had the right sign. So rev-vdW-DF2 missed our pass mark (0.2 eV and 25%, with differences under 50% off and 85% right in sign). RPBE met it. Trends between faces are barely tested. No measured case had a halogen, a precursor or a large ligand, or was on Mo or a silicide. That check is of clean faces. Among spectators only two values were checked, water's binding among O on Ru and CO's barrier to burning among O on Rh (with 0.44 of a layer, against the measured 0.5), and the mean absolute error was 0.18 eV (20% of the mean size) in rev-vdW-DF2, 0.33 (37%) in r²SCAN+rVV10, 0.18 (21%) in optB88-vdW and 0.27 (30%) in RPBE. These are too few for a pass."], "members": [{"member": "none", "rev-vdW-DF2": 0.49, "r²SCAN+rVV10": 0.51, "optB88-vdW": 0.53, "RPBE": 0.63}, {"member": "Cl*, 3 in the cell, or 3.0 a nm²", "note": "Its own record lists doubts.", "r²SCAN+rVV10": 0.75, "optB88-vdW": 0.76, "RPBE": 0.84}, {"member": "I*, 4 in the cell, or 4.0 a nm²", "note": "Its own record lists doubts.", "rev-vdW-DF2": 0.66, "r²SCAN+rVV10": 0.68, "RPBE": 0.73}, {"member": "CO*, 6 in the cell, or 6.0 a nm²", "note": "On the lowest proposed path DFT couldn't converge this step's saddle, so the barrier is only an estimate, which may be too high or too low.", "rev-vdW-DF2": 0.81, "r²SCAN+rVV10": 0.81, "optB88-vdW": 0.82, "RPBE": 0.86}, {"member": "N*, 6 in the cell, or 6.0 a nm²", "note": "Its own record lists doubts. ", "r²SCAN+rVV10": 0.65, "optB88-vdW": 0.8, "RPBE": 1.04}, {"member": "O*, 8 in the cell, or 7.9 a nm²", "note": "Its own record lists doubts. ", "rev-vdW-DF2": 1.0, "r²SCAN+rVV10": 1.09, "optB88-vdW": 1.02, "RPBE": 1.01}]}]}